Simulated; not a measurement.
{"formula": "K2LiAsS4", "space_group": "Fddd", "property": "band gap", "method": {"name": "HSE06, without phonons or spin–orbit coupling, but for the values that name the coupling", "program": "dft", "known_error": "In our tests on 150 semiconductors to which it gave 1 to 4 eV, HSE06 missed the measured gap by 0.3 eV on average, and was up to about 1 eV too narrow in ionic ones."}, "notes": ["HSE06's band edges were sought on its k-mesh, at points where the ground state's bands lie at or near their edges, and where its own levels pointed to a narrower gap. So a place that symmetry doesn't fix is usually taken from those bands, and is only rough.", "Coordinates of k are in the reciprocal axes of the conventional cell."], "values": {"band_gap_eV": 3.03, "gap_type": "indirect", "valence_top_at": "Γ", "conduction_bottom_at": "near k = (0.41, 0.01, 0)", "least_direct_gap_eV": 3.06, "least_direct_gap_at": "near k = (0.48, 0.01, 0)", "band_gap_with_spin_orbit_eV": 3.03}, "structure": {"origin_choice": 2, "cell": {"a": 5.689, "b": 12.777, "c": 23.173}, "sites": [["K", "16g", 0.125, 0.125, 0.3059], ["Li", "8a", 0.125, 0.125, 0.125], ["As", "8b", 0.125, 0.125, 0.625], ["S", "32h", 0.0945, 0.2742, 0.8224]], "relaxed_in": "r²SCAN+rVV10", "starting_structure": "a calculated one from the Alexandria database"}, "ground_state": {"method": "r²SCAN+rVV10", "program": "dft", "energy_above_hull_meV_per_atom": 68, "band_gap_eV": 2.21, "magnetic_order": "none"}, "notes_on_the_results": {"notes": ["Spin–orbit coupling doesn't change the gap in r²SCAN on this structure, and so is taken not to change HSE06's."]}, "run_times": {"this_property": ["HSE06 single point with band energies (16 atoms, 30 k-points, bands at 5 k-points): 26 s on 16 vCPUs (Intel Xeon).", "r²SCAN single point, 2 runs (16 atoms): 11 s (20 k-points) and 32 s (120 k-points) on 4 vCPUs (Intel Xeon).", "r²SCAN single point with band energies (16 atoms, 20 k-points, bands at 42 k-points): 9 s on 16 vCPUs (Intel Xeon).", "r²SCAN single point with band energies, 2 runs (16 atoms, 20 k-points): 24 s (bands at 30 k-points) and 25 s (bands at 29 k-points) on 4 vCPUs (Intel Xeon).", "r²SCAN+SOC single point with band energies (16 atoms, 20 k-points, with a search for the band edges over many further k-points): 24 s on 16 vCPUs (Intel Xeon).", "Together these used 22 vCPU-minutes.", "Of these, the runs added for a study of the band edges with spin–orbit coupling (methods run: r²SCAN, r²SCAN+SOC) used 15 vCPU-minutes.", "A calculation may also rest on runs that weren't added for it."]}}